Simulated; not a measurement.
{"formula": "K4Na2Si6O15", "space_group": "C2/c", "property": "point defect", "of": {"defect": "O vacancy", "site": ["O", "8f", 0.1441, 0.1144, 0.6194]}, "method": {"name": "r²SCAN supercell at one k-point, searched from several starting structures in PBEsol, corrected for its size, and set against HSE06's band edges", "program": "VASP 6.6.1, with our DFT code for the band edges and the permittivity, and pydefect 0.10.1 for the correction", "known_error": "Seven anion vacancies' levels were 0.6 eV from measured ones on average; formation energies were 0.5 eV off for Schottky and Frenkel pairs, nearly all in halides, and a like calculation of neutral oxygen vacancies was 0.8 eV off."}, "notes": ["The remaining notes are on the crystal's structure and ground state.", "The gap in r²SCAN is typically 20 to 30% too narrow, by our tests."], "caution": "Some of these results are doubtful; see the notes after them.", "structure": {"cell": {"a": 19.759, "b": 7.329, "c": 12.685, "beta": 117.91}, "sites": [["K", "8f", 0.0634, 0.1257, 0.1686], ["K", "8f", 0.2479, 0.3167, 0.1634], ["Na", "8f", 0.0813, 0.4121, 0.5904], ["Si", "8f", 0.0665, 0.2463, 0.887], ["Si", "8f", 0.1507, 0.1076, 0.5007], ["Si", "8f", 0.1746, 0.4531, 0.3856], ["O", "4e", 0, 0.7249, 0.25], ["O", "8f", 0.0422, 0.3157, 0.9815], ["O", "8f", 0.0867, 0.0254, 0.8961], ["O", "8f", 0.1321, 0.3089, 0.435], ["O", "8f", 0.1441, 0.1144, 0.6194], ["O", "8f", 0.1457, 0.3434, 0.9021], ["O", "8f", 0.1596, 0.4164, 0.2545], ["O", "8f", 0.234, 0.04, 0.5144]], "relaxed_in": "r²SCAN", "starting_structure": "a measured one from the Crystallography Open Database"}, "values": {"host_band_gap_eV": 5.99, "stable_charges": [2, 0], "further_charges_may_be_stable": true, "transition_levels": [{"charges": "+2/0", "above_valence_band_eV": 3.05, "below_conduction_band_eV": 2.94}], "formation_energy_with_fermi_level_at_valence_band_top_eV": {"+2": -5.43, "+1": -2.03, "0": 0.67}, "formation_energy_with_fermi_level_in_mid_gap_eV": 0.56, "growth_for_these_energies": {"favours_the_defect": "most", "chemical_potentials_from_elements_at_0_K_eV": {"O": -4.69}, "in_equilibrium_with": ["elemental Si", "solid KNaSi₂O₅ from the Materials Project", "solid KNaSiO₃ (structure by analogy)"]}, "opposite_growth": {"chemical_potentials_from_elements_at_0_K_eV": {"O": -1.1}, "in_equilibrium_with": ["O₂ gas at 1000 K and 1 bar"], "adds_to_formation_energy_eV": 3.59}, "capture_of_a_carrier": {"charge_before": 1, "captures": "electron", "zero_phonon_line_eV": 3.29, "relaxation_energy_eV": 1.61, "mean_phonon_energy_meV": 69, "huang_rhys_factor": 23.2, "classical_barrier_to_nonradiative_capture_eV": 0.44, "emission_peak_if_radiative_eV": 1.68, "emission_width_at_300_K_eV": 0.84}}, "ground_state": {"method": "r²SCAN", "program": "our DFT code", "energy_above_hull_meV_per_atom": 4, "magnetic_order": "none"}, "notes_on_the_results": {"notes": ["Charges from +2 to 0 were calculated, in a supercell of 108 atoms whose images lie 10.5 Å apart. There, at one mean-value k-point, away from Γ, VASP relaxed eight defect structures with PBEsol, and then, with r²SCAN, the best at each charge that the defect held. A relaxation stops, often at its first step in the second functional, once it is predicted to gain under 4 meV more in the first or 8 meV in the second, and that gain is counted. One that runs out of steps may have up to 50 meV left. The size correction (after Kumagai and Oba) uses a static permittivity of 5.1 to 6.9 by axis. Of three sites it is on the one that is lowest at a charge of +2, by 2.94 and 3.83 eV in PBEsol. Its other charges were started only there, and on another site its levels may differ. Of the eight sites that O has, only three were calculated.", "Aligned by the mean electrostatic potential, HSE06's valence-band top lies 0.82 eV below r²SCAN's, and its conduction-band bottom 0.27 eV above r²SCAN's, whose gap is 4.90 eV with the supercell's settings. Unless it is said below, a deep level stays put while those edges move, so its depth changes by that edge's shift.", "The level (+2/0) takes more than one electron at once (negative U), and there the charge +1 lies 0.36 eV higher.", "At a charge of +2, one O atom nearby moves 1.5 Å, to lie between two empty sites, and then has 2 Si at 1.68 Å, while one other O atom moves 0.9 Å towards the site. At a charge of 0, its nearest Si (at first 1.57 Å away) moves about 0.2 Å inwards.", "These energies put the crystal 4 meV per atom above its competing phases of other formulas, which is within the functional's error, so it is taken as level with them, which narrows the chemical potentials' range or fixes them.", "At a charge of +1 the defect can capture an electron from the conduction-band bottom, which frees 3.29 eV. The atoms then move, by 4.0 amu^½ Å in mass-weighted distance, and give 1.61 eV to phonons, so the emission peaks at 1.68 eV. Of that relaxation, 0.43 eV is the correction for the cell's size, mostly for the ions' polarisation beyond it. The motion and its forces are only those within the cell. By the forces that set off that motion, the phonons' mean energy is 69 meV, and so the Huang–Rhys factor is 23. That makes the band 0.79 eV wide at half its height in the cold, and 0.84 eV at 300 K. The two states' parabolas cross 0.44 eV up, which is the classical barrier to capture without light. Any error in HSE06's gap passes into these energies. This capture is at the level (+1/0), 2.69 eV above the valence-band top and 3.29 eV below the conduction-band bottom. That isn't among the levels above, since the state at a charge of +1 misses being stable by 0.36 eV where it comes nearest. In that state, with one unpaired electron and 51% of the atoms' spin on one Si, its nearest Si (at first 1.57 Å away) moves about 0.1 Å outwards. Stiff modes rule the phonons' mean energy, so the Huang–Rhys factor is a lower bound. In our tests in GaN, this method's emission peaks were 0.15 to 0.9 eV too low.", "No run was made at a negative charge, since the search stops where PBEsol shows no level of the defect's own for more electrons, so such a state isn't ruled out.", "O₂ is taken as no richer than at 1000 K and 1 bar, and all else is at 0 K. With the Fermi level less than 2.72 eV above the valence-band top its energy is below zero, so it would form until it had pushed the Fermi level back.", "Only the nearest neighbours are listed, so longer bonds may be left out. HSE06 often makes so wide a gap too narrow, by a few tenths of an eV or, in the widest, by over 2 eV, so levels may lie further from one edge or both than is given, and one just inside the true gap may be missed. The edges' error also passes into the formation energies of charged states, and of those with a shallow or localised carrier."]}, "run_times": {"this_property": ["Our DFT code, r²SCAN single point (54 atoms, 16 k-points): 23 s on 4 vCPUs (AMD EPYC).", "Our DFT code, HSE06 single point with band energies (54 atoms, 12 k-points, bands at 2 k-points): 6.3 min on 32 vCPUs (Intel Xeon).", "Our DFT code, r²SCAN single point with band energies (54 atoms, 30 k-points, bands at 4 k-points): 27 s on 4 vCPUs (Intel Xeon 6975P-C).", "Our DFT code, r²SCAN DFPT Γ-point phonons, permittivity and Born charges with their ground state (54 atoms, 16 k-points, further k-points of its own for the field's response): 2.1 min on 16 vCPUs (AMD EPYC).", "pydefect, finite-size charge corrections, 9 runs: 2 to 3 s each on 4 vCPUs (AMD EPYC), summing to 23 s.", "Its runs, timed or not, include those on the perfect crystal, and any on an element, but not those behind its hull of competing phases."]}}